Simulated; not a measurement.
{"film": "amorphous In–Ga–Zn oxide (In:Ga:Zn = 3:1:2)", "defect": "one or two trapped holes", "series": "Trapped holes in amorphous In–Ga–Zn oxide (In:Ga:Zn = 3:1:2), from site to site", "method": "Plane-wave PAW DFT in our DFT code, at the one k-point (¼, ¼, ¼) and at the film's own fixed lattice. r²SCAN found the structures, with the middle of a smooth cutoff at 330 eV in the searches and then at 540 eV. HSE06, DD-PBE0 and HISS are single points at those structures, at 510 eV. DD-PBE0 has 1/ε∞ = 0.26 of exact exchange, by the film's calculated ε∞, and HISS is a double range-separated hybrid. An even number of electrons was relaxed without spin, and then tested for a lower magnetic state in r²SCAN, but not in the hybrids. \"HSE06, relaxed\" is no single point, but has each structure converged again in HSE06. At each charge DFT relaxed starting structures about the site. Where a first round of those gave a form of the wanted sort, with an even number of electrons, a learned potential proposed more. The lowest form of that sort was taken, which needn't be the lowest in the cell. Where hops were searched, it then settled, step by step, into any lower minimum that it reaches with its charge kept, either over less than 0.2 eV or, if that minimum is no hop away, by a way no higher than its lowest hop. The film wasn't annealed about it. No atom comes or goes, and charge 0 is the perfect film. At +2 two O are bonded, as a peroxide. The first starts lay within about 3.5 Å of the chosen O, and were followed wherever they relaxed to. At +1 one hole is trapped, within 4.2 Å of the chosen O, and may lie on other atoms. A single hole counts as trapped if two atoms have at least 0.45 of its spin in r²SCAN, by Hirshfeld's moments. r²SCAN tends to spread a hole, and to distort the film too little about it. It may find none where a hybrid would, and the hybrids' single points may bind one too weakly. That, or a missed form, would make the correlation energy U too low. So a hole was also relaxed in HSE06 directly, with the metals pushed back from one O near the defect, and the spin set there. It began from r²SCAN's lowest minimum, or from the form with no hole, and r²SCAN's starts may include its result. In \"HSE06, relaxed\", levels and comparisons between sites take the lower of the two forms, unless that hole went over 4.2 Å away. Where it's over 0.1 eV the lower, those comparisons leave out the other methods' values that involve this charge, as a film's means always do. They leave out those values in every method where HSE06's hole didn't stay at the defect, and r²SCAN's lies over 0.2 eV above one that spread or went elsewhere. A formation energy has the Fermi level at the same method's conduction edge and has Kumagai and Oba's correction for a charge's images. A level (q/q′) is the Fermi level at which those charges' lowest forms tie. Unless they say otherwise, levels are counted from the same method's conduction edge in the perfect cell, with its atoms at rest, so a positive one is in the band. The valence edge is that cell's highest filled level, and a level under it means that the holes would rather be in the band. Two charges' forms may lie at different places, and what is calculated from both then includes the energy of that move. The edges are from a 2×2×2 mesh through Γ. Electrons that spread over more than a quarter of the atoms are the band's, and give no value. Atoms' charges and spins, lengths and harmonic wavenumbers are r²SCAN's, the last with all but the defect's own atoms held. A free energy adds the ideal gases, those atoms' modes and an O₂'s spin states, less the chosen O's three modes for each O of the film that those atoms include or replace, and no other change in the film's vibrations or edges. To see whether the glass itself had relaxed, each of r²SCAN's forms was undone and relaxed, which can miss a gain. A form one hop away wasn't, and may include one. It's the end of a hop that was recorded, and others may end lower. In, Ga and Zn count as bonded to O, F or N within 2.65, 2.35 and 2.5 Å, and to Cl within 0.35 more. Two anions are bonded within 2.1 Å, or 2.3 with Cl. A metal's count of O leaves out an added O₂. Its bond to O is broken or made if it passes that length by 0.15 Å on both sides. Coordinates are in Å from the middle of the defect's anions, or from the O that has most of a lone hole, as are a form's distances to the chosen site and to other forms. The film's change leaves out any atom that is added or taken out, with its bonds.", "film's_making": "The film is modelled by 7 cubic, periodic and stoichiometric cells of 168 atoms, with no surface and no hydrogen of their own. A learned potential cooled each from a melt, at 10 K/ps from 1,900 to 700 K, at no pressure. 1 more of this film's cells was dropped for beginning to crystallise. r²SCAN relaxed the cells to zero pressure, though a cube keeps a shear stress of about 1 GPa, and aged them: it put a vacancy (neutral, and +2) or a proton at each O, or a hydride beside each metal atom, relaxed, undid that and relaxed again, and kept any form that was over 0.04 eV lower with no O–O or metal–metal bond. A wider search can still find lower ones. A sputtered or ALD film isn't made so, and its structure may differ.", "known_errors": "At 30 sites of ten such defects in three compositions, r²SCAN's search was repeated with up to twice the starts and other random shakes. Of their 55 forms, 51 kept their energy within 0.05 eV. The other four differed by 0.3 to 0.5 eV (20 to 35% of r²SCAN's mean gap), two each way, so a search can miss a lower form. In cells four times as large, relaxed again in r²SCAN at the lower cutoff and with no new search, 55 formation energies moved by 0.13 eV, and 39 levels by 0.12 (root mean squares; both about 9% of that gap). Those of charged added O, of two holes and of two trapped electrons moved by up to 0.5. One lone hole spread further there. At the same structures, 16 r²SCAN levels differed in VASP by 0.04 eV, and 47 formation energies by 0.08 (root mean squares; 3 and 6% of that gap). From each method's conduction edge, 27 two-electron levels of added O, and of N, F or Cl in an O's place, lay on average 0.60 eV higher in r²SCAN than in the RPA with G₀W₀'s edge, and 0.42 higher in HSE06 (20 and 14% of G₀W₀'s gap). DD-PBE0's and HISS's differed from the RPA's by 2 and 4% of it (root mean squares).", "lab_check": "No energy or level of this defect in an amorphous film was compared with a measurement, so those and their trends with composition are unchecked. We found no sound measured energy of a peroxide of In, Ga or Zn. In crystals, the enthalpies of making Li₂O₂, SrO₂ and BaO₂ from their metals' oxides and O₂ were compared with measured ones, at 298 K and with r²SCAN's harmonic modes. HSE06's were too high by 0.29 eV for each added O (a root mean square; 49% of their size), which misses our bar of 0.2 eV, DD-PBE0's by 49%, HISS's by 41% and r²SCAN's by 27%. HSE06's changes between metals were off by 17% of the measured changes, within our bar of 50%. In crystalline β-Ga₂O₃ a spin resonance is put down to a hole that traps itself on one O, though that is disputed. r²SCAN's search found none there, which is a miss. HSE06's direct relaxation was added after that, and so doesn't count, but traps one, with its level 0.14 eV (3% of the gap) over the valence edge. HSE06's gap of amorphous InGaZnO₄ is 21% under measured ones, and DD-PBE0's and HISS's are 8 to 9% over.", "cell": {"atoms": "In36 Ga12 Zn24 O96", "side_Å": 13.01, "film's_density_g/cm³": 6.19}, "site": "cell 5, site 79, an O that was chosen for having the largest share of its cell's highest filled level in r²SCAN", "that_O_in_the_perfect_film": {"its_metals_(and_how_many_O_each_has)": "Zn at 1.97 Å (4 O), Zn at 1.99 Å (5 O), In at 2.09 Å (5 O), Zn at 2.17 Å (6 O)", "Bader_charge_e": -1.27, "electron's_potential_energy_over_the_mean_at_O_eV": 0.36, "atoms_within_3.5_Å_of_it_xyz": "O 0.00 0.00 0.00; Zn -0.58 -1.02 -1.59; Zn 0.21 -1.48 1.31; In -1.58 1.06 0.87; Zn 1.50 1.19 1.02; O -0.05 1.57 2.33; O -0.09 -2.76 -0.68; O 1.93 -0.63 2.06; O -1.51 -1.22 2.31; O 1.17 2.80 -0.10; O -1.87 0.22 -2.40; Zn 3.20 0.01 -1.14; O -1.81 2.91 -0.10; O -3.42 0.29 0.18"}, "cell's_gap_eV": {"r²SCAN": 1.22, "HSE06": 2.31, "DD-PBE0": 3.1, "HISS": 3.22, "HSE06, relaxed": 2.38}, "calculated_static_permittivity_in_the_correction": 13.9, "charges": [{"charge": "+2", "starting_structures": "47, of which 2 shared their charge with a band, or had no bond to hold it", "it_is": "a peroxide ion", "bonds": ["O–O at 1.492 Å"], "its_anions": [{"atom": "O", "its_metals_(and_how_many_O_each_has)": "Zn at 2.04 Å (5 O), In at 2.15 Å (6 O)", "Bader_charge_e": -0.69}, {"atom": "O", "its_metals_(and_how_many_O_each_has)": "Zn at 2.00 Å (4 O), Zn at 2.04 Å (5 O), Zn at 2.28 Å (5 O)", "Bader_charge_e": -0.72}], "from_the_chosen_site_Å": 0.37, "film's_change": {"furthest_move": "O by 2.09 Å", "move_over_0.5_Å": "5 O and 1 Ga", "bonds_broken": "3 In–O, 1 Ga–O and 1 Zn–O", "bonds_made": "1 In–O, 1 Ga–O and 4 Zn–O"}, "atoms_within_3.5_Å_xyz": "O -0.62 0.19 -0.37; O 0.62 -0.19 0.37; Zn -0.27 -1.71 1.31; Zn 1.18 1.51 1.34; Zn -1.23 -1.32 -1.61; In -2.04 1.07 1.00; Zn 2.52 0.03 -0.86; O -0.48 -2.80 -0.40; O -0.51 1.58 2.40; O 0.82 2.86 -0.01; O -1.87 -1.22 2.27; O 2.75 -1.85 -0.39; O 2.09 0.80 -2.55; O -2.37 0.09 -2.44; O 0.09 -1.79 -2.99", "its_own_atoms'_wavenumbers_cm⁻¹": [854, 483, 450, 319, 294, 230], "formation_energy_eV": {"r²SCAN": 2.59, "HSE06": 3.02, "DD-PBE0": 3.72, "HISS": 4.07}, "of_which_the_images'_correction_in_r²SCAN_eV": 0.36}, {"charge": "+1", "starting_structures": "12, of which 12 spread the hole over many atoms", "no_form_in_r²SCAN": "r²SCAN found none here.", "the_hole_as_it_relaxed_in_HSE06_directly,_with_that_method's_lengths_and_spins": {"atoms_with_at_least_0.1_of_the_hole's_spin": [{"atom": "O", "its_metals_(and_how_many_O_each_has)": "Zn at 2.04 Å (5 O), Zn at 2.05 Å (5 O), In at 2.16 Å (5 O)", "spin": 0.63}, {"atom": "O", "its_metals_(and_how_many_O_each_has)": "Zn at 1.99 Å (5 O), In at 2.14 Å (5 O), Zn at 2.24 Å (5 O), In at 2.28 Å (5 O)", "spin": 0.2, "from_the_first_Å": 2.6}], "from_the_chosen_site_Å": 0.16, "from_the_other_charges'_forms_Å": {"+2": 0.5}, "film's_change": {"furthest_move": "Zn by 0.26 Å"}, "formation_energy_eV": {"HSE06, relaxed": 2.08}}}], "levels_from_the_conduction_edge_eV": {"(+2/0)": {"r²SCAN": -1.3, "HSE06": -1.51, "DD-PBE0": -1.86, "HISS": -2.04}, "(+1/0)": {"HSE06, relaxed": -2.08}}, "those_levels_over_the_valence_edge_eV": {"(+2/0)": {"r²SCAN": -0.08, "HSE06": 0.8, "DD-PBE0": 1.24, "HISS": 1.18}, "(+1/0)": {"HSE06, relaxed": 0.3}}, "notes": ["At charge +2, relaxing in HSE06 led to another structure, with a move of 0.6 Å, so that has no value.", "In r²SCAN the level (+2/0) is under the valence edge, so that charge's holes would rather be in the band."], "note_on_the_runs": "A run of rough relaxations has up to four, with the time of all and the steps of the longest.", "run_times": ["rough r²SCAN relaxations of a search, in our DFT code, 30 runs (168 atoms): 250 to 2,478 s each on 4 vCPUs (AMD EPYC, Intel Xeon).", "relaxations with a learned potential, and not DFT (168 atoms): 6 s on one shared H100.", "r²SCAN relaxation and single point, in our DFT code, 3 runs (168 atoms): 169 to 215 s each on 8 vCPUs (AMD EPYC).", "single points in HSE06, DD-PBE0, HISS, with the search for lower states, in our DFT code (168 atoms): 47 s on one H100.", "HSE06 relaxation and single point, in our DFT code, 2 runs (168 atoms): 24 to 59 s each on one H100.", "r²SCAN force constants by finite differences, in our DFT code, 2 runs (168 atoms): 238 to 308 s each on 8 vCPUs (AMD EPYC).", "rough r²SCAN relaxations of a search, in our DFT code, 2 runs (168 atoms): 72 to 259 s each on 8 vCPUs (AMD EPYC, Intel Xeon).", "single points in HSE06, DD-PBE0, HISS, with the search for lower states, in our DFT code (168 atoms): 47 s on one H200.", "HSE06 relaxation and single point, in our DFT code (168 atoms): 25 s on one H200.", "single points in r²SCAN, HSE06, DD-PBE0, HISS, with the search for lower states, in our DFT code (168 atoms): 123 s on one H200.", "single points in HSE06, with the search for lower states, in our DFT code (168 atoms): 37 s on one H200."]}